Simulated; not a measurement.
{"formula": "Al2(B3O7)(OH)", "space_group": "Pnma", "property": "relaxed structure and formation energy", "method": {"name": "r²SCAN", "program": "dft", "known_error": "On oxides and halides in our tests, it missed measured formation enthalpies by 0.07 eV per atom and volumes by 1% on average. Its competing phases and elements may have used any of our builds. Put on one zero, their energies agreed within 0.13 meV per atom in nine of ten, but about one magnetic run in fifty ended in another state."}, "notes": ["A learned potential took the relaxation's first steps, and DFT finished it. No distortion of lower symmetry was looked for, except any that an order of spins or orbitals brings, so the crystal may be unstable against one.", "The hull is built from a list of measured and predicted phases of these elements, in the same method. Most of those were relaxed by a learned potential and then loosely by DFT, which in a few left the potential's cell as it was.", "A label such as B1 counts that element's sites, in the structure's order.", "The formation energy is relative to fcc Al, H₂ molecules, α-rhombohedral B and O₂ molecules.", "Our list of phases has no other structure of this formula, so none was compared.", "The gap in r²SCAN is typically 20 to 30% too narrow, by our tests."], "structure": {"cell": {"a": 7.526, "b": 10.529, "c": 8.831}, "sites": [["Al", "8d", 0.0603, 0.1147, 0.067], ["H", "4c", 0.3255, 0.25, 0.3126], ["B", "4c", 0.2674, 0.25, 0.8356], ["B", "8d", 0.2442, 0.0187, 0.7964], ["O", "4c", 0.178, 0.25, 0.9699], ["O", "4c", 0.4252, 0.25, 0.3815], ["O", "8d", 0.1179, 0.007, 0.9104], ["O", "8d", 0.1858, 0.6386, 0.2659], ["O", "8d", 0.2055, 0.0824, 0.2168]], "relaxed_in": "r²SCAN", "before_relaxation": {"source": "a measured one from the Crystallography Open Database", "space_group": "Pnma", "cell": {"a": 7.483, "b": 10.528, "c": 8.852}, "sites": [["Al", "8d", 0.0596, 0.1145, 0.0684], ["H", "4c", 0.3293, 0.25, 0.3258], ["B", "4c", 0.2719, 0.25, 0.8407], ["B", "8d", 0.2478, 0.0192, 0.7988], ["O", "4c", 0.179, 0.25, 0.9725], ["O", "4c", 0.4245, 0.25, 0.382], ["O", "8d", 0.1197, 0.007, 0.9133], ["O", "8d", 0.1788, 0.6388, 0.2715], ["O", "8d", 0.2022, 0.0815, 0.2193]]}}, "values": {"formation_energy_eV_per_atom": -2.686, "energy_above_hull_meV_per_atom": 1, "cohesive_energy_eV_per_atom": 6.32, "band_gap_eV": 6.19, "gap_is_direct": false, "least_direct_gap_eV": 6.21, "density_g_per_cm3": 2.04, "volume_Å3_per_atom": 12.5, "magnetic_order": "none", "dimensions_of_bonding": 3, "is_polar": false, "nearest_neighbours_Å": {"H–O": 0.97, "B–O": 1.33, "Al–O": 1.75}, "neighbours": {"Al": "5 O at 1.75 to 1.88 Å [AlO₅ square pyramid]", "H": "1 O at 0.97 Å, facing 2 O at 2.16 Å (O–H···O 125°)", "B1 and B2": "3 O at 1.33 to 1.39 Å", "O1 and O3": "1 B at 1.36 to 1.39 Å and 2 Al at 1.84 to 1.88 Å", "O2": "1 H at 0.97 Å and 2 Al at 1.81 Å (Al–O–Al 104°)", "O4": "2 B at 1.37 and 1.39 Å (126° apart)", "O5": "1 B at 1.33 Å and 1 Al at 1.75 Å (B–O–Al 137°)"}, "shortest_distances_of_other_pairs_Å": {"Al–Al": 2.84}, "lowest_mixture_of_other_formulas": [{"formula": "Al4B6O15", "space_group": "R3", "share_of_atoms": 0.714, "formation_energy_eV_per_atom": -2.88, "structure_is_from": "the Materials Project"}, {"formula": "HBO2", "space_group": "P2_1/c", "share_of_atoms": 0.171, "formation_energy_eV_per_atom": -2.009, "structure_is_from": "the Materials Project"}, {"formula": "AlO(OH)", "space_group": "Pnma", "share_of_atoms": 0.114, "formation_energy_eV_per_atom": -2.498, "structure_is_from": "the Materials Project"}], "energy_above_that_mixture_meV_per_atom": 1}, "measured": ["Measured at an unlisted temperature: a = 7.483 Å, b = 10.528 Å and c = 8.852 Å (Yang et al., Inorganic Chemistry, 2007; COD 4308093). The relaxed volume is 0.3% larger. In the measured cell, the relaxed fractional coordinates put every atom within 0.12 Å of its measured place.", "Measured: volume 12.45 Å³/atom (293 K, diffraction)."], "notes_on_the_results": {"notes": ["Through its 5 O, Al shares edges with 2 Al, and corners with 4 B. Through its 3 O, B1 shares corners with 2 Al and 2 B (B–O–B 126°). Through its 3 O, B2 shares corners with 3 Al and 1 B (B–O–B 126°).", "The relaxed crystal is itself among the listed phases, one from the Materials Project, and the Materials Project or the COD lists a sample in its space group.", "No moments survive from a start with parallel spins.", "The band gap is indirect, from a point near k = (0.21, 0, 0) to Γ. At their nearest, the two edges' k-points lie 0.18 Å⁻¹ apart. The least direct gap lies at Γ. Here k is in the reciprocal axes of the conventional cell."]}, "run_times": {"relaxation_and_ground_state": ["The learned potential PET-MAD, first guess at the structure, which DFT may not use (56 atoms): 32 s on 4 vCPUs (AMD EPYC).", "r²SCAN single point, 2 runs (56 atoms): 16 s (16 k-points, spin-polarised) and 17 s (72 k-points) on 16 vCPUs (AMD EPYC).", "r²SCAN relaxation (56 atoms, 16 k-points, 8 steps): 24 s on 16 vCPUs (AMD EPYC).", "r²SCAN single point with band energies, 2 runs (56 atoms, 3×3×3 k-mesh): 10 s (bands at 11 k-points) and 23 s (bands at 47 k-points) on 16 vCPUs (AMD EPYC).", "Together these used 26 vCPU-minutes."]}}